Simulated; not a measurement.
{"material": "amorphous SiO₂/largely crystalline HfO₂ with an oxide layer of 50% V and 50% Y", "family": "dipole layers between amorphous silica and largely crystalline hafnia", "design": {"dopant": "V", "codopant": "Y", "share": 50}, "added_cations_1e14_per_cm2": {"V": 3.63, "Y": 3.63}, "method": "Learned potentials made this structure. NEP89 quenched the two films, and PET-MAD relaxed them, and then, with every mass set to 25 u, melted the middle of the stack at 5000 K, held it at 3200 K for 4.5 ps, cooled it to 1400 K in 9 ps and then to 100 K, and relaxed it. r²SCAN at 500 eV (PAW, Γ point, dipole correction) then relaxed it for up to 12 steps, towards 0.12 eV/Å. Atoms tagged 0 stayed where the potentials put them, and those tagged 2 moved as one body. The undoped stacks' and crystalline oxides' values were calculated beforehand in the DFT code, with the same PAW files. A threshold shift is the vacuum step of a blank, which is the same stack with a layer of HfO₂, less this stack's.", "check_against_measurements": "This method missed its check: for six elements, differences between mean shifts were 0.32 V off, where 0.25 was allowed and predicting no change gives 0.44. That supports a large change's direction, and not its size. The other quantities are unchecked. No measured shift was compared for V. Measured with Y alone, in other stacks: −0.14 V for 0.1 nm of its oxide, and −0.22 V for 0.7 nm (Zheng et al., IEEE Transactions on Electron Devices, 2022).", "limits": "There is no silicon channel, gate metal or fixed charge, and the layer was put at the interface by hand. The potentials have no explicit long-range electrostatics. PET-MAD's energies favour large dipoles more than r²SCAN's do, so it probably exaggerates differences between layers. The slab's free faces can set its gap. The melt's height is fixed by an assumed volume for each oxide, which the added thickness mostly repeats.", "note": "This is one small glass. Its step scatters from glass to glass by 0.6 to 1.2 V, depending on the layer, so only the mean of many is a prediction. A state's shares are as the DFT code divides it among the atoms, and another division would give other shares.", "zero_of_the_shifts": "The blank only adds HfO₂ to HfO₂, which should shift nothing, yet its vacuum step lies 0.26 ± 0.05 V from that of the stack with no layer, for an unknown cause. So the zero of these shifts is unsure by about that much, and those from the blank were mostly more negative than the measured ones. This layer's mean shift is negative from the blank and positive from the stack with no layer, so the calculation doesn't show which way it moves a threshold.", "threshold_shift_of_all_cells_V": {"mean": -0.261, "standard_error": 0.068, "cells": 127, "mean_from_the_stack_with_no_layer": 0.007}, "r2SCAN": {"vacuum_step_hafnia_less_silica_eV": 0.673, "slab_gap_eV": 2.269, "highest_filled_state_shares": {"Si": 0.0, "O": 0.95, "Hf": 0.05, "Y": 0.0, "V": 0.0}, "lowest_empty_state_shares": {"Si": 0.0, "O": 0.28, "Hf": 0.02, "Y": 0.0, "V": 0.69}, "threshold_shift_V": -1.069, "largest_force_left_eV_per_angstrom": 0.097, "dopants": {"V": {"effective_coordination_number": 3.79, "oxygen_bond_angstrom": 1.709, "share_of_its_oxygens_on_Si": 0.25, "share_of_its_oxygens_on_Hf": 0.56}, "Y": {"effective_coordination_number": 5.2, "oxygen_bond_angstrom": 2.265, "share_of_its_oxygens_on_Si": 0.41, "share_of_its_oxygens_on_Hf": 0.55}}, "Si_O_Si_bridges": 42, "oxygens_on_one_Si": 12, "O_O_bonds": 0}, "structure_from_the_learned_potentials": {"cell_angstrom": [10.5, 10.5, 30.0], "elements": "Si O O Si Si Si Si O O Si Si O Si O O O O O O Si O O Si O O O O Si O Si O Si O O O O O O Si O O O Si O Si O Si Si O Si O Si Si O O Si O O O O O O O Si O Si O O O O O O O O O O Hf O O O O O O Hf Hf O Hf Hf Hf Hf O Hf O O Hf Hf Hf O O O O O O Hf Hf O O O O O O O Hf O O Hf O O O O O Hf O Hf O O O O O O O Hf O Hf O Hf Hf O O O Hf O Hf Hf O O O O Y Y O V V O O O O O O O O Y V V Y O O O", "tags": "111001111100101010001101100110101000101010111000011100101001101101110101111211211211111112111211211121221121112122111221211122121221121121112211111111111111111111111111", "positions_angstrom": [[2.768, 7.389, 15.451], [6.812, 4.757, 12.451], [9.233, 8.06, 15.781], [3.596, 3.694, 6.392], [5.059, 10.08, 8.211], [2.866, 4.334, 14.664], [2.254, 5.105, 11.664], [4.995, 6.307, 13.491], [8.352, 10.499, 11.507], [7.252, 9.684, 12.428], [6.963, 6.134, 7.979], [6.933, 4.547, 8.269], [9.519, 9.692, 10.71], [4.485, 0.013, 5.001], [6.899, 4.657, 15.307], [4.47, 0.942, 7.515], [6.782, 0.892, 19.291], [0.477, 1.61, 7.658], [4.698, 9.013, 7.064], [1.615, 8.083, 6.85], [5.849, 2.38, 12.981], [10.411, 6.041, 9.06], [4.222, 6.594, 6.344], [9.083, 3.957, 9.824], [6.801, 2.991, 10.56], [10.227, 4.294, 7.001], [6.672, 10.283, 8.378], [4.52, 9.693, 11.296], [3.205, 4.614, 10.464], [5.058, 1.201, 5.998], [8.552, 2.91, 12.701], [3.952, 9.093, 5.6], [10.256, 0.176, 9.582], [4.401, 7.62, 5.064], [2.312, 8.982, 5.641], [0.42, 6.954, 6.778], [1.148, 1.75, 13.024], [8.428, 6.353, 7.276], [3.012, 3.492, 9.268], [5.656, 6.439, 7.087], [0.132, 9.261, 11.764], [4.059, 3.789, 7.939], [3.902, 7.282, 12.815], [3.158, 10.294, 11.829], [7.643, 3.423, 9.243], [4.502, 2.638, 5.547], [7.608, 0.792, 7.479], [0.862, 3.185, 7.476], [8.03, 2.126, 8.35], [7.938, 7.43, 10.515], [3.845, 7.654, 21.704], [9.892, 5.244, 10.347], [9.959, 5.845, 7.517], [2.048, 3.235, 6.375], [8.912, 8.509, 9.783], [10.395, 0.1, 7.912], [6.897, 6.918, 9.396], [1.39, 3.783, 8.902], [3.802, 5.15, 5.743], [4.494, 9.763, 9.663], [5.582, 9.763, 16.683], [8.996, 0.065, 7.05], [3.742, 1.074, 14.264], [4.974, 2.155, 14.349], [0.916, 9.347, 7.651], [7.056, 3.15, 12.185], [2.96, 2.035, 9.908], [5.819, 10.326, 12.034], [6.688, 1.162, 6.163], [0.614, 4.887, 11.395], [2.917, 7.122, 7.259], [2.593, 6.614, 12.068], [1.38, 0.951, 20.898], [0.789, 4.754, 17.488], [1.15, 8.086, 20.699], [6.736, 0.357, 24.999], [8.199, 3.894, 19.393], [3.579, 8.114, 16.645], [8.666, 6.133, 23.359], [2.366, 6.731, 18.674], [10.336, 7.518, 18.355], [9.93, 4.093, 22.618], [9.22, 5.407, 20.203], [8.834, 0.623, 18.779], [2.541, 4.679, 18.658], [7.846, 6.766, 13.798], [0.553, 2.694, 16.922], [5.083, 6.766, 20.508], [0.126, 2.462, 21.602], [5.263, 5.933, 23.868], [9.111, 7.645, 21.199], [5.546, 2.565, 22.084], [3.854, 10.433, 21.012], [3.576, 9.525, 23.827], [5.692, 10.092, 20.334], [10.294, 6.029, 22.005], [7.602, 7.711, 22.653], [4.03, 2.53, 20.692], [1.428, 3.855, 20.31], [1.371, 1.118, 15.816], [6.648, 4.935, 24.843], [2.537, 2.673, 18.088], [0.368, 7.634, 23.123], [5.496, 9.976, 23.808], [10.183, 6.283, 16.486], [9.541, 9.988, 20.178], [7.41, 2.8, 22.909], [6.5, 3.426, 20.354], [7.971, 8.951, 18.174], [6.214, 6.154, 22.068], [1.988, 2.596, 22.744], [3.81, 5.212, 20.261], [2.74, 0.668, 22.571], [6.061, 8.004, 23.979], [1.615, 3.575, 15.288], [8.396, 7.308, 19.239], [4.441, 4.728, 17.755], [6.381, 0.389, 22.192], [4.622, 4.22, 22.846], [1.31, 9.768, 14.065], [3.509, 6.665, 24.371], [2.838, 4.158, 21.788], [8.19, 0.564, 16.7], [7.54, 9.051, 16.101], [8.544, 9.391, 23.27], [9.888, 0.925, 22.714], [3.257, 8.076, 14.066], [8.9, 2.52, 24.948], [9.118, 2.744, 17.86], [1.836, 5.759, 22.336], [4.456, 1.411, 23.395], [7.799, 2.488, 16.2], [6.614, 6.214, 19.121], [8.178, 1.049, 23.829], [6.649, 8.384, 20.882], [10.196, 9.412, 22.003], [8.302, 4.176, 24.044], [4.921, 8.509, 19.027], [9.129, 2.317, 20.273], [8.474, 5.828, 17.555], [2.459, 7.792, 23.126], [1.454, 9.723, 22.875], [6.296, 5.588, 17.135], [2.221, 0.891, 19.14], [2.188, 9.45, 18.466], [2.374, 4.31, 13.072], [8.887, 6.245, 11.135], [6.426, 7.313, 16.214], [10.397, 3.702, 13.603], [1.598, 0.816, 11.058], [6.008, 1.84, 15.538], [4.325, 9.35, 17.641], [1.365, 8.016, 19.055], [7.263, 8.181, 11.751], [9.595, 2.875, 15.418], [4.581, 8.119, 11.652], [4.273, 3.586, 14.728], [1.204, 7.581, 15.719], [3.057, 5.79, 15.346], [7.654, 9.58, 13.991], [6.859, 3.583, 17.704], [5.115, 2.659, 18.692], [6.649, 5.71, 13.881], [1.94, 0.772, 14.288], [10.263, 8.073, 13.876], [4.182, 0.513, 18.4], [0.417, 1.067, 18.264], [10.242, 5.76, 14.548]]}, "structure_after_r2SCAN": {"cell_angstrom": [10.5, 10.5, 30.0], "elements": "Si O O Si Si Si Si O O Si Si O Si O O O O O O Si O O Si O O O O Si O Si O Si O O O O O O Si O O O Si O Si O Si Si O Si O Si Si O O Si O O O O O O O Si O Si O O O O O O O O O O Hf O O O O O O Hf Hf O Hf Hf Hf Hf O Hf O O Hf Hf Hf O O O O O O Hf Hf O O O O O O O Hf O O Hf O O O O O Hf O Hf O O O O O O O Hf O Hf O Hf Hf O O O Hf O Hf Hf O O O O Y Y O V V O O O O O O O O Y V V Y O O O", "tags": "111001111100101010001101100110101000101010111000011100101001101101110101111211211211111112111211211121221121112122111221211122121221121121112211111111111111111111111111", "positions_angstrom": [[2.721, 7.448, 15.354], [6.805, 4.799, 12.359], [9.162, 8.124, 15.647], [3.596, 3.694, 6.392], [5.059, 10.08, 8.211], [2.85, 4.395, 14.581], [2.228, 5.175, 11.602], [4.941, 6.311, 13.357], [8.309, 10.571, 11.411], [7.196, 9.779, 12.336], [6.963, 6.134, 7.979], [6.933, 4.547, 8.269], [9.477, 9.721, 10.674], [4.485, 0.013, 5.001], [6.898, 4.734, 15.162], [4.47, 0.942, 7.515], [6.717, 1.002, 19.131], [0.477, 1.61, 7.658], [4.698, 9.013, 7.064], [1.615, 8.083, 6.85], [5.844, 2.413, 12.956], [10.416, 6.059, 9.05], [4.222, 6.594, 6.344], [9.066, 3.984, 9.818], [6.775, 2.982, 10.531], [10.227, 4.294, 7.001], [6.672, 10.283, 8.378], [4.457, 9.737, 11.25], [3.19, 4.694, 10.408], [5.058, 1.201, 5.998], [8.53, 2.938, 12.65], [3.952, 9.093, 5.6], [10.259, 0.192, 9.567], [4.401, 7.62, 5.064], [2.312, 8.982, 5.641], [0.42, 6.954, 6.778], [1.131, 1.811, 12.957], [8.428, 6.353, 7.276], [3.019, 3.522, 9.266], [5.656, 6.439, 7.087], [0.052, 9.246, 11.739], [4.059, 3.789, 7.939], [3.86, 7.326, 12.731], [3.085, 10.308, 11.79], [7.634, 3.423, 9.238], [4.502, 2.638, 5.547], [7.608, 0.792, 7.479], [0.862, 3.185, 7.476], [8.03, 2.126, 8.35], [7.911, 7.485, 10.471], [3.736, 7.808, 21.514], [9.859, 5.284, 10.333], [9.959, 5.845, 7.517], [2.048, 3.235, 6.375], [8.882, 8.551, 9.72], [10.395, 0.1, 7.912], [6.87, 6.935, 9.376], [1.39, 3.783, 8.902], [3.802, 5.15, 5.743], [4.423, 9.779, 9.623], [5.515, 9.831, 16.534], [8.996, 0.065, 7.05], [3.724, 1.13, 14.193], [4.945, 2.214, 14.309], [0.916, 9.347, 7.651], [7.035, 3.183, 12.15], [3.004, 2.08, 9.924], [5.764, 10.411, 11.924], [6.688, 1.162, 6.163], [0.593, 4.92, 11.35], [2.917, 7.122, 7.259], [2.529, 6.695, 11.986], [1.276, 1.074, 20.756], [0.716, 4.848, 17.35], [1.054, 8.21, 20.523], [6.634, 0.486, 24.833], [8.115, 4.011, 19.24], [3.525, 8.177, 16.537], [8.564, 6.262, 23.193], [2.274, 6.856, 18.508], [10.248, 7.643, 18.196], [9.828, 4.222, 22.452], [9.112, 5.533, 20.052], [8.778, 0.752, 18.645], [2.472, 4.795, 18.522], [7.818, 6.847, 13.663], [0.517, 2.782, 16.831], [4.985, 6.9, 20.347], [0.034, 2.589, 21.449], [5.161, 6.063, 23.702], [9.016, 7.77, 21.052], [5.442, 2.705, 21.919], [3.737, 10.579, 20.802], [3.474, 9.654, 23.661], [5.606, 10.228, 20.172], [10.187, 6.155, 21.854], [7.5, 7.841, 22.487], [3.932, 2.653, 20.514], [1.344, 3.97, 20.147], [1.356, 1.17, 15.753], [6.546, 5.064, 24.677], [2.491, 2.786, 17.952], [0.266, 7.763, 22.957], [5.394, 10.105, 23.642], [10.09, 6.351, 16.369], [9.449, 10.087, 20.02], [7.308, 2.929, 22.743], [6.41, 3.55, 20.188], [7.874, 9.036, 18.014], [6.103, 6.289, 21.898], [1.886, 2.726, 22.578], [3.712, 5.346, 20.115], [2.638, 0.797, 22.405], [5.959, 8.133, 23.813], [1.601, 3.627, 15.19], [8.308, 7.431, 19.108], [4.377, 4.847, 17.613], [6.279, 0.518, 22.026], [4.52, 4.349, 22.68], [1.308, 9.828, 13.981], [3.407, 6.794, 24.205], [2.737, 4.298, 21.641], [8.175, 0.656, 16.56], [7.474, 9.138, 15.976], [8.442, 9.52, 23.104], [9.786, 1.054, 22.548], [3.238, 8.133, 13.977], [8.798, 2.65, 24.782], [9.053, 2.856, 17.723], [1.734, 5.888, 22.17], [4.354, 1.54, 23.229], [7.776, 2.579, 16.078], [6.508, 6.368, 18.947], [8.076, 1.178, 23.663], [6.564, 8.517, 20.717], [10.1, 9.542, 21.853], [8.2, 4.305, 23.878], [4.837, 8.642, 18.883], [9.033, 2.432, 20.122], [8.397, 5.898, 17.437], [2.357, 7.921, 22.96], [1.352, 9.852, 22.709], [6.225, 5.691, 16.995], [2.204, 1.016, 19.044], [2.124, 9.582, 18.309], [2.378, 4.372, 12.989], [8.866, 6.308, 11.095], [6.366, 7.38, 16.01], [10.386, 3.759, 13.531], [1.576, 0.897, 11.016], [5.937, 1.921, 15.532], [4.242, 9.468, 17.494], [1.28, 8.146, 18.883], [7.22, 8.27, 11.669], [9.585, 2.936, 15.314], [4.556, 8.165, 11.582], [4.258, 3.657, 14.643], [1.151, 7.619, 15.592], [3.031, 5.855, 15.25], [7.556, 9.702, 13.896], [6.8, 3.702, 17.554], [5.055, 2.768, 18.503], [6.624, 5.788, 13.769], [1.924, 0.831, 14.227], [10.255, 8.123, 13.791], [4.139, 0.635, 18.234], [0.372, 1.198, 18.178], [10.188, 5.812, 14.435]]}, "run_times": ["melt and quench of 2 cells with the learned potential PET-MAD, 64 runs (168 atoms): 2,280 to 5,525 s each on 4 vCPUs (AMD EPYC, Intel Xeon).", "r²SCAN relaxation, 128 runs (168 atoms): 89 to 735 s each on 16 vCPUs (AMD EPYC, Intel Xeon).", "HSE06 single point, 4 runs (168 atoms): 454 to 712 s each on 16 vCPUs (AMD EPYC)."]}